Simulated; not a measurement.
{"title": "Selective deposition: a molecule's loss from a full layer of SiMe(NMe₂)₃ [tris(dimethylamino)(methyl)silane] on amorphous SiO₂ with 4.1 OH per nm², by heat", "notation": "A star marks what is bound to the surface. Where an atom or a bond is called the face's, it may be the layer's.", "scope": "Only a few sorts of loss were searched, and “the by-product” is whatever leaves the layer. The molecule's going back as it came isn't among them. A step that takes a proton of the face's was tried only for a molecule with one nearby. No other isomer of what leaves was searched.", "series": [{"series": "Selective deposition: a molecule's loss from a layer of SiMe(NMe₂)₃ [tris(dimethylamino)(methyl)silane] on each surface, by heat", "what_changes": "the surface"}, {"series": "Selective deposition: a molecule's loss from a layer of each inhibitor on amorphous SiO₂ with 4.1 OH per nm², by heat", "what_changes": "the inhibitor"}], "method": {"slab": "The slab was cut from a glass that the learned potential PET-MAD-S 1.6 quenched from the melt, and that r²SCAN+rVV10 relaxed to zero stress. Its lower part is held, and the cut bonds there are capped with H or OH. That potential chose which silanols to condense, and annealed the top, and r²SCAN+rVV10 then chose among several forms. It carries a layer of SiC₅H₁₅N₂ from SiMe(NMe₂)₃, held by Si–O bonds, in place of some of the face's H (SiMe(NMe₂)₃ + H* → SiC₅H₁₅N₂* + C₂H₇N), with 2 in the cell, or 1.4 per nm². Learned potentials proposed that packing, and it's full by our own criterion. For each sort of loss up to three molecules were tried, from the half that the potential finds better held (or the nearest pairs, for a disulfide), and the easiest is given. A weaker one may go sooner, and the last ones later. For this record DFT relaxed all but the 34 held atoms of the slab's 145 (Si₃₁C₁₀H₄₀N₄O₆₀), in a periodic cell of 12.05 by 12.04 Å at 91° (1.45 nm²) that is 30 Å high.", "dft": "Plane-wave PAW DFT, with a cutoff of 540 eV (around which the plane waves fade out), the Γ point alone, Gaussian smearing of 0.01 eV and a dipole correction. Each gas is one molecule in a box, at the same cutoff. Structures were converged on r²SCAN+rVV10's own forces, to 0.03 eV/Å unless a doubt says otherwise, by our optimiser, in which a learned potential only chooses the next point. Each energy is then a single point with a search for lower electronic states, magnetic ones included. The values in HSE06-D3(BJ), optB88-vdW, rev-vdW-DF2 and ωB97M-V are such single points on r²SCAN+rVV10's structures, and not those methods' own minima or saddles.", "search_for_reactions": "The sorts of reaction were chosen by rule, from the molecule's groups and the face's sites. Each was searched with the potential PET-MAD (PET-MAD-S 1.6, learned from r²SCAN without spin), with D3(BJ) added, from many conformers at a few sites of each kind, by climbing from half-made bonds and by driving them. DFT followed the likeliest paths of the likeliest sorts, going by their tops and by how firmly their products are held. A product is its own path's, and a lower one may lie at another site. A saddle has a negative curvature in DFT, and was followed down on both sides. No barrier was searched for between the layer and a path's own start. A lower path, or another reaction altogether, may exist.", "warnings": "The optimiser's points go through the program's interface for dynamics, which can warn of a trajectory's energy whenever the search jumps to an unrelated structure. A real change of electronic state at a given structure shows against its single point, and is then listed as a doubt.", "states": "All of these are r²SCAN+rVV10's, unless a key names another method. An atom's number is its place in the cell, and a bonded neighbour is any atom within about 1.3 times the sum of the covalent radii, which at a saddle can be a mere contact. Energies count from the surface before the step, with any arriving gas far away. An imaginary wavenumber is from DFT's curvature along a direction that the optimiser's model gave, so its size is a lower limit. A slab's gap and edges are those of the whole thin slab at its k-points, surface states and underside included, so they aren't the material's own. Where a molecule has no bound empty level, its LUMO is a state of its box. The dipole is the whole cell's, and is positive where its positive end is on top. Lists of vibrations hold the other atoms still, and so can give a smaller imaginary one. Positions are those of the molecule and the atoms that hold it, with the vacuum along +z."}, "known_errors": ["This method's transition states missed our check against measurements: r²SCAN+rVV10 put 18 of 19, mostly of small molecules on silicon and metals, lower against the gas than experiments do, and was off by 0.38 eV on average (76% of their mean size, or 3.7 decades in a rate at 250 °C), and rev-vdW-DF2 by 0.30 eV (59%). A second check judged r²SCAN+rVV10's mean errors by pass marks that we fixed beforehand. Its measurements are mostly of small molecules, and its desorptions mostly of weakly bound ones, near 200 K. The 55 free-energy barriers to desorption from metals were 22% off, mostly too high, which passes, but is no better than guessing one value for all (rev-vdW-DF2 was 30% off, mostly too low, and misses). Without Au and Ag r²SCAN+rVV10's error is 32%, which would miss. The 31 on bare oxides and graphite were 18% off, which passes (rev-vdW-DF2 was 29% off, and misses). The 20 prefactors of desorption were 1.5 decades off, mostly too high, which only just passes, but is no better than guessing one value for all. The 16 free-energy barriers to a first reaction on metals were 26% off, mostly too low, which misses (rev-vdW-DF2 was 26% off, mostly too low, and misses). The 14 free-energy barriers to a layer's decomposition on metals were 51% off, mostly too high, which misses, and is no better than guessing one value for all (rev-vdW-DF2 was 50% off, and misses). The worst was four times too high, in a perfect layer that left its fragments no free site, and 3 more layers gave no value. The 10 chances that a precursor reacts at a collision were 4.2 decades off, too high in 8, which misses, and is no better than guessing one value for all (rev-vdW-DF2 was 4.0 decades off, too high in 8, and misses). About half of those references are our estimates from the dose that saturates a face, whereas the calculation is for its best site. The 12 chances that H₂ or CH₄ reacts at a collision with a metal were 1.6 decades off, too high in 12, which passes (rev-vdW-DF2 was 1.0 decades off, too high in 10, and passes). The 43 full layers' densities were 27% off, which misses. On metals the outcome was right for 42 of 43 molecules that react on heating, and 18 of 27 that leave whole, which misses. Another 5 of its slowest cases hadn't ended. No rate was checked for a precursor of Mo, Ru or Hf, on a native oxide, or for any precursor on a layer.", "Outside the rates, energies are electronic ones, extrapolated to no smearing, with no zero-point, thermal or entropy terms and no spin–orbit coupling. They hold for this slab and coverage, and the slab's size wasn't varied for this case.", "The layer is one small, perfect patch, and its neighbours' rearranging adds noise to every energy. A molecule beside a gap, a step or an earlier loss may go much sooner. One that has made further bonds to the face or to its neighbours, which this layer leaves out, may go much later.", "These are calculated steps on ideal slabs, and no forecast of whether or where a film grows, even where the methods agree. A rule that we built on such steps called 22 of 50 published cases of selective deposition rightly (44%), where always saying “no selectivity” gets 25.", "The SiO₂ slab isn't in its lowest form. The values here count from the slab as it was prepared, unless they say otherwise."], "doubts": ["This is one patch of 1.5 nm² of one glass, whose sites differ from each other and from other patches'. It has strained small rings, and hollows about 5 Å deep."], "reactions": [{"sort": "loss of its tail with a proton of the face's", "equation": "C₅H₁₅N₂Si* + H* → CH₄ + C₄H₁₂N₂Si*", "reacting_bonds": {"where_the_path's_search_began": "with the proton of an OH bonded to one Si, for the first molecule that was tried", "bonds_to_form": ["H99–C101"], "bonds_to_break": ["Si100–C101", "O98–H99"], "pairs_that_the_search_drew_together": ["Si100–O98"]}, "outcome": "One saddle was found on the path.", "doubts": ["Some of these results are doubtful; see the notes after them."], "values": [{"quantity": "energy of the highest saddle, from the surface before it", "eV": {"r²SCAN+rVV10": 2.74, "HSE06-D3(BJ)": 2.89, "optB88-vdW": 2.55, "rev-vdW-DF2": 2.59, "ωB97M-V": 2.72}, "agreement": "The slab's 5 methods with dispersion agree on the sign, and span 0.34 eV, or 12% of r²SCAN+rVV10's value."}, {"quantity": "reaction energy with all the products on the surface, from the surface before it"}, {"quantity": "reaction energy with the by-product in the gas, from the surface before it"}, {"quantity": "desorption energy of the by-product, which includes the surface's relaxation afterwards, with no barrier searched for", "eV": {"r²SCAN+rVV10": 0.16, "HSE06-D3(BJ)": 0.18, "optB88-vdW": 0.24, "rev-vdW-DF2": 0.15, "ωB97M-V": 0.18}, "agreement": "The slab's 5 methods with dispersion agree on the sign, and span 0.09 eV, or 56% of r²SCAN+rVV10's value."}], "states": [{"state": "the path's start", "is": "a minimum", "energy_eV": 0.17, "lengths_Å": {"H99–C101": 3.11, "Si100–C101": 1.85, "O98–H99": 0.99, "Si100–O98": 3.83}}, {"state": "the saddle", "is": "a saddle", "energy_eV": 2.74, "lengths_Å": {"H99–C101": 1.11, "Si100–C101": 2.98, "O98–H99": 2.09, "Si100–O98": 3.53}, "angles_deg": {"Si100–C101–H99": 54, "O98–H99–C101": 154}, "imaginary_wavenumber_per_cm": 55, "bonded_neighbours_Å": {"O98": "Si79 1.55", "H99": "C101 1.11", "Si100": "O92 1.57, N115 1.64, N106 1.66", "C101": "H103 1.09, H104 1.09, H102 1.09, H99 1.11"}, "bader_charges_e": {"O98": -1.6, "Si100": 3.11}, "gap_eV": {"r²SCAN+rVV10": 2.95, "HSE06-D3(BJ)": 3.93}, "dipole_e_Å": 0.54}, {"state": "the path's end", "is": "a minimum", "lengths_Å": {"H99–C101": 1.09, "Si100–C101": 6.04, "O98–H99": 5.03, "Si100–O98": 1.66}, "bonded_neighbours_Å": {"O98": "Si79 1.62, Si100 1.66", "H99": "C101 1.09", "Si100": "O98 1.66, O92 1.67, N106 1.69, N115 1.70", "C101": "H104 1.09, H99 1.09, H103 1.09, H102 1.09"}, "bader_charges_e": {"O98": -1.68, "H99": 0.0, "Si100": 3.28, "C101": 0.01}, "gap_eV": {"r²SCAN+rVV10": 3.6, "HSE06-D3(BJ)": 4.54}, "dipole_e_Å": -0.06}, {"state": "the surface after the step", "is": "a minimum", "lengths_Å": {"Si100–O98": 1.66}, "bonded_neighbours_Å": {"O98": "Si79 1.62, Si100 1.66", "Si100": "O98 1.66, O92 1.67, N106 1.69, N115 1.70"}, "bader_charges_e": {"O98": -1.68, "Si100": 3.28}, "gap_eV": {"r²SCAN+rVV10": 3.61, "HSE06-D3(BJ)": 4.54}, "band_edges_from_the_vacuum_eV": {"r²SCAN+rVV10": {"highest_filled": -5.05, "lowest_empty": -1.44}, "HSE06-D3(BJ)": {"highest_filled": -5.72, "lowest_empty": -1.18}}, "dipole_e_Å": -0.05}, {"state": "the leaving gas", "is": "a molecule of CH₄", "lengths_Å": {"H99–C101": 1.09}, "bonded_neighbours_Å": {"H99": "C101 1.09", "C101": "H103 1.09, H102 1.09, H104 1.09, H99 1.09"}, "bader_charges_e": {"H99": 0.0, "C101": 0.02}, "homo_lumo_gap_eV": {"r²SCAN+rVV10": 9.73, "HSE06-D3(BJ)": 10.18}}], "vibrations_at_its_top": {"method": "r²SCAN+rVV10, harmonic, with imaginary wavenumbers written as negative", "moving_atoms": "CH5OSi", "zero_point_energy_less_the_reactants_eV": -0.03, "wavenumbers_per_cm": [3143, 3132, 3058, 2918, 2835, 1542, 1533, 1356, 1324, 1256, 1237, 1102, 898, 782, 745, 307, 286, 262, 252, 219, 182, 160, 112, -20]}, "positions_Å": {"the saddle": "Si79 11.55 6.05 14.97; O92 11.13 1.01 15.80; O98 12.28 4.89 15.69; H99 10.99 3.86 16.96; Si100 12.05 1.60 16.93; C101 10.09 3.75 17.60; H102 9.48 4.61 17.34; H103 10.37 3.80 18.65; H104 9.51 2.85 17.40; N106 11.63 1.17 18.48; N115 13.58 2.05 16.54", "the surface after the step": "Si79 11.42 5.93 14.79; O92 11.22 1.78 15.73; O98 11.96 4.50 15.33; Si100 11.87 3.18 16.34; N106 10.91 3.60 17.67; N115 13.50 2.88 16.73"}, "notes_on_the_results": {"doubts": ["At the saddle none of the step's own bonds is clearly forming or breaking: each is either well beyond a bond's length or little changed by the unstable mode, in which H102 moves most. So it's either a very loose saddle or that of another motion on the way, such as a group's turning. Values that rest on it are this path's, and a better path may lie lower."]}}, {"sort": "leaving with a proton of the face's", "equation": "C₅H₁₅N₂OSi* + H* → C₅H₁₆N₂OSi", "reacting_bonds": {"where_the_path's_search_began": "with the proton of an OH bonded to one Si, for the first molecule that was tried", "bonds_to_form": ["H97–O92", "O96–Si71"], "bonds_to_break": ["O96–H97", "O92–Si71"]}, "outcome": "No saddle was found. The atoms were dragged into the product's bonding, and fell out of it when they were let go. So as far as it was followed, the step needs only the rise to the products apart. The rest of the way to the gas wasn't calculated.", "values": [{"quantity": "reaction energy with the by-product in the gas, from the surface before it"}], "states": [{"state": "the surface after the step", "is": "a minimum", "lengths_Å": {"O96–Si71": 1.7}, "bonded_neighbours_Å": {"Si71": "O65 1.61, O66 1.62, O78 1.63, O96 1.70, Si74 2.36", "O96": "Si74 1.67, Si71 1.70"}, "bader_charges_e": {"Si71": 3.32, "O96": -1.64}, "gap_eV": {"r²SCAN+rVV10": 3.11, "HSE06-D3(BJ)": 3.99}, "band_edges_from_the_vacuum_eV": {"r²SCAN+rVV10": {"highest_filled": -5.13, "lowest_empty": -2.02}, "HSE06-D3(BJ)": {"highest_filled": -5.8, "lowest_empty": -1.81}}, "dipole_e_Å": -0.26, "other_bonds_since_the_reactants": "Si71–Si74 formed"}]}], "rates": {"about": "Rates are by transition-state theory, from each named method's energies on r²SCAN+rVV10's structures, with a value for each temperature. The spread is the range of the methods' logarithms. rev-vdW-DF2 and optB88-vdW are close kin, so their agreement shows little. Gases are ideal, with their translation, rigid rotation, symmetry number and spin. Calculated vibrations are r²SCAN+rVV10's harmonic ones, of the whole molecule and of the surface's light atoms that it engages. A small imaginary one counts as real, and any under 50 cm⁻¹ is raised to that. Estimated vibrations come from a rule of ours, which turns a gas's rigid motions into soft vibrations and is fitted to calculated ones, so their prefactors are only typical ones. On 919 calculated states, most of them outside that fit, it misses the free energy's thermal part by 12% on average (about 13-fold in a rate at 280 °C), and by far more with bulky ligands, so it's shifted to match a like calculated state where there is one. Every site is taken to cover 0.2 nm², to match the calculated one, to ignore its neighbours and to trap each molecule that strikes it while it's empty. Desorption follows from that by detailed balance. “At once” marks a constant over kT/h, about 10¹³ s⁻¹, where this theory fails and no spread is given. A reaction's rate is how fast an unreacted site is converted for good, if that were its only reaction. A layer's group that leaves as a molecule counts as lost only once it's in the gas. Tunnelling, other conformers and a weakly bound molecule's free gliding are left out, so the spread isn't the whole error. These are single steps on an ideal face, and not rates of growth.", "celsius": [150, 250, 350, 450], "reactions": [{"equation": "C₅H₁₅N₂Si* + H* → CH₄ + C₄H₁₂N₂Si*", "vibrations": "calculated", "over_its_transition_state": {"log10_prefactor_per_second_at_250_C": 14.1, "arrhenius_activation_energy_eV_at_250_C": {"r²SCAN+rVV10": 2.76, "rev-vdW-DF2": 2.61, "optB88-vdW": 2.57, "HSE06-D3(BJ)": 2.91, "ωB97M-V": 2.74}, "log10_rate_constant_per_second": {"r²SCAN+rVV10": [-18.8, -12.5, -8.3, -5.2], "rev-vdW-DF2": [-17.0, -11.1, -7.1, -4.1], "optB88-vdW": [-16.6, -10.7, -6.8, -3.9], "HSE06-D3(BJ)": [-20.6, -14.0, -9.5, -6.2], "ωB97M-V": [-18.6, -12.3, -8.1, -5.0], "spread": [4.0, 3.3, 2.7, 2.3]}}, "log10_reverse_rate_constant_per_second": {"r²SCAN+rVV10": [-24.7, -17.9, -13.4, -10.1], "rev-vdW-DF2": [-23.3, -16.8, -12.4, -9.3], "optB88-vdW": [-23.6, -17.1, -12.6, -9.4], "HSE06-D3(BJ)": [-26.1, -19.1, -14.4, -10.9], "ωB97M-V": [-25.1, -18.3, -13.7, -10.3], "spread": [2.8, 2.3, 2.0, 1.6]}, "desorption_of_its_by_product": {"log10_prefactor_per_second_at_250_C": 12.3, "arrhenius_activation_energy_eV_at_250_C": {"r²SCAN+rVV10": 0.05, "rev-vdW-DF2": 0.04, "optB88-vdW": 0.13}, "log10_rate_constant_per_second": {"r²SCAN+rVV10": [11.6, 11.8, 11.8, 11.9], "rev-vdW-DF2": [11.7, 11.8, 11.9, 11.9], "optB88-vdW": [10.7, 11.0, 11.2, 11.3], "HSE06-D3(BJ)": [11.4, 11.6, 11.7, 11.7], "ωB97M-V": [11.4, 11.6, 11.7, 11.7], "spread": [1.0, 0.8, 0.7, 0.6]}}, "log10_rate_per_site_per_second_if_it_were_the_only_reaction": {"r²SCAN+rVV10": [-18.8, -12.5, -8.3, -5.2], "rev-vdW-DF2": [-17.0, -11.1, -7.1, -4.1], "optB88-vdW": [-16.6, -10.7, -6.8, -3.9], "HSE06-D3(BJ)": [-20.6, -14.0, -9.5, -6.2], "ωB97M-V": [-18.6, -12.3, -8.1, -5.0], "spread": [4.0, 3.3, 2.7, 2.3]}}, {"equation": "C₅H₁₅N₂OSi* + H* → C₅H₁₆N₂OSi", "note": "Its energy rises all the way to its products, with no transition state.", "vibrations": "estimated", "log10_rate_per_site_per_second_if_it_were_the_only_reaction": {"r²SCAN+rVV10": [-39.4, -28.1, -20.4, -14.8], "rev-vdW-DF2": [-36.4, -25.6, -18.3, -13.1], "optB88-vdW": [-40.8, -29.2, -21.3, -15.7], "HSE06-D3(BJ)": [-39.6, -28.2, -20.5, -15.0], "ωB97M-V": [-38.8, -27.6, -20.0, -14.5], "spread": [4.4, 3.6, 3.0, 2.6]}}]}, "run_times": ["r²SCAN+rVV10 relaxation, with the learned potential PET-MAD choosing the steps, 3 runs (120 to 145 atoms): 49 to 85 s each on 16 vCPUs (AMD EPYC).", "r²SCAN+rVV10 single point, with a search for lower electronic states, 9 runs (120 to 145 atoms): 56 to 162 s each on 16 vCPUs (AMD EPYC, Intel Xeon).", "search for the step's paths with the learned potential PET-MAD and D3(BJ), 2 runs (145 atoms): 1,896 to 4,241 s each on 32 vCPUs (Intel Xeon).", "r²SCAN+rVV10 search for saddles and their ends in the DFT code, with the learned potential PET-MAD choosing the steps, 2 runs (145 atoms): 5,485 to 15,906 s each on 16 vCPUs (Intel Xeon).", "r²SCAN+rVV10 relaxation of a molecule in the DFT code, with the learned potential PET-MAD choosing the steps, 2 runs (5 to 25 atoms): 42 to 44 s each on 8 vCPUs (AMD EPYC, Intel Xeon).", "r²SCAN+rVV10 single point of a molecule in the DFT code, with a search for lower electronic states, 2 runs (5 to 25 atoms): 38 to 132 s each on 8 vCPUs (Intel Xeon).", "rev-vdW-DF2 single point of a molecule in the DFT code, with a search for lower electronic states, 2 runs (5 to 25 atoms): 37 to 111 s each on 8 vCPUs (Intel Xeon).", "optB88-vdW single point of a molecule in the DFT code, with a search for lower electronic states, 2 runs (5 to 25 atoms): 39 to 111 s each on 8 vCPUs (Intel Xeon).", "HSE06-D3(BJ) single point of a molecule in the DFT code, with a search for lower electronic states (5 atoms): 39 s on 8 vCPUs (Intel Xeon).", "ωB97M-V single point of a molecule in the DFT code, with a search for lower electronic states (5 atoms): 117 s on 8 vCPUs (Intel Xeon).", "rev-vdW-DF2 single point, with a search for lower electronic states, 2 runs (120 to 145 atoms): 66 to 159 s each on 16 vCPUs (Intel Xeon).", "optB88-vdW single point, with a search for lower electronic states, 2 runs (120 to 145 atoms): 67 to 177 s each on 16 vCPUs (Intel Xeon).", "HSE06-D3(BJ) single point, with a search for lower electronic states, 2 runs (120 to 145 atoms): 177 to 246 s each on 16 vCPUs (AMD EPYC).", "ωB97M-V single point, with a search for lower electronic states, 2 runs (120 to 145 atoms): 483 to 1,575 s each on 16 vCPUs (AMD EPYC, Intel Xeon).", "rev-vdW-DF2 single points on 3 structures in the DFT code, with a search for lower electronic states (145 atoms): 155 s on 16 vCPUs (AMD EPYC).", "optB88-vdW single points on 3 structures in the DFT code, with a search for lower electronic states (145 atoms): 186 s on 16 vCPUs (AMD EPYC).", "HSE06-D3(BJ) single points on 3 structures in the DFT code, with a search for lower electronic states (145 atoms): 682 s on 16 vCPUs (AMD EPYC).", "ωB97M-V single points on 3 structures in the DFT code, with a search for lower electronic states (145 atoms): 3,679 s on 16 vCPUs (Intel Xeon).", "HSE06-D3(BJ) single point of a molecule in the DFT code, with a search for lower electronic states (25 atoms): 110 s on 16 vCPUs (Intel Xeon).", "ωB97M-V single point of a molecule in the DFT code, with a search for lower electronic states (25 atoms): 161 s on 16 vCPUs (Intel Xeon).", "r²SCAN+rVV10 force constants by finite differences in the DFT code, 5 runs (140 to 145 atoms): 392 to 1,423 s each on 16 vCPUs (AMD EPYC, Intel Xeon).", "r²SCAN+rVV10 force constants by finite differences in the DFT code (5 atoms): 90 s on 8 vCPUs (AMD EPYC)."]}